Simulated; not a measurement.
{"formula": "CH7N7O4", "space_group": "P-1", "property": "electric field gradients and quadrupole couplings", "method": {"name": "r²SCAN+rVV10", "program": "dft", "known_error": "In our tests on 74 crystals, 83 quadrupole couplings of various elements lay typically 10% from the measured ones, and within 25% four times in five, though small ones can be far off."}, "notes": ["The gradients are for atoms at rest. Vzz is the tensor's principal value of largest size. A coupling is the size of eQVzz/h, for the isotope's tabulated quadrupole moment Q (Stone, IAEA, INDC(NDS)-0833, 2021). A site's number counts its element's sites in the structure's order.", "Our tests had no ²H, and no ¹⁴N in a molecule. Where water or a CH₃, NH₃ or NH₄ group turns, a measured coupling is an average, and can be far smaller.", "The remaining notes are on the crystal's structure and ground state.", "In a crystal of molecules, the gap in r²SCAN+rVV10 was typically 35 to 45% narrower than by G₀W₀ in our tests."], "caution": "Some of these results are doubtful; see the notes after them.", "structure": {"cell": {"a": 6.975, "b": 7.089, "c": 8.273, "alpha": 106.44, "beta": 94.42, "gamma": 117.6}, "sites": [["C", "2i", 0.1842, 0.2622, 0.05], ["H", "2i", 0.0591, 0.7423, 0.83], ["H", "2i", 0.1041, 0.7498, 0.0418], ["H", "2i", 0.1616, 0.2444, 0.8005], ["H", "2i", 0.2458, 0.2757, 0.2998], ["H", "2i", 0.3944, 0.244, 0.8983], ["H", "2i", 0.3769, 0.5883, 0.7194], ["H", "2i", 0.4891, 0.1323, 0.2082], ["O", "2i", 0.1391, 0.2626, 0.5155], ["O", "2i", 0.1543, 0.7602, 0.6208], ["O", "2i", 0.3647, 0.8009, 0.1977], ["O", "2i", 0.4227, 0.7445, 0.4364], ["N", "2i", 0.0005, 0.2741, 0.0639], ["N", "2i", 0.0479, 0.7549, 0.4923], ["N", "2i", 0.1168, 0.7708, 0.3452], ["N", "2i", 0.2512, 0.2468, 0.9039], ["N", "2i", 0.3132, 0.7727, 0.3337], ["N", "2i", 0.3003, 0.2663, 0.1885], ["N", "2i", 0.4985, 0.731, 0.8175]], "relaxed_in": "r²SCAN+rVV10", "starting_structure": "a measured one from the Crystallography Open Database"}, "values": {"sites": {"C": {"Vzz_1e21_V_per_m2": 2.6, "asymmetry": 0.08}, "H1": {"Vzz_1e21_V_per_m2": 3.34, "asymmetry": 0.2, "isotope": "2H", "quadrupole_coupling_size_MHz": 0.231, "highest_NQR_line_MHz": 0.185}, "H2": {"Vzz_1e21_V_per_m2": 3.33, "asymmetry": 0.18, "isotope": "2H", "quadrupole_coupling_size_MHz": 0.23, "highest_NQR_line_MHz": 0.183}, "H3": {"Vzz_1e21_V_per_m2": 3.49, "asymmetry": 0.17, "isotope": "2H", "quadrupole_coupling_size_MHz": 0.241, "highest_NQR_line_MHz": 0.191}, "H4": {"Vzz_1e21_V_per_m2": 3.15, "asymmetry": 0.25, "isotope": "2H", "quadrupole_coupling_size_MHz": 0.217, "highest_NQR_line_MHz": 0.177}, "H5": {"Vzz_1e21_V_per_m2": 3.38, "asymmetry": 0.15, "isotope": "2H", "quadrupole_coupling_size_MHz": 0.234, "highest_NQR_line_MHz": 0.184}, "H6": {"Vzz_1e21_V_per_m2": 3.43, "asymmetry": 0.18, "isotope": "2H", "quadrupole_coupling_size_MHz": 0.237, "highest_NQR_line_MHz": 0.189}, "H7": {"Vzz_1e21_V_per_m2": 3.4, "asymmetry": 0.18, "isotope": "2H", "quadrupole_coupling_size_MHz": 0.235, "highest_NQR_line_MHz": 0.187}, "O1": {"Vzz_1e21_V_per_m2": 20.9, "asymmetry": 0.88, "isotope": "17O", "quadrupole_coupling_size_MHz": 12.9, "highest_NQR_line_MHz": 3.48}, "O2": {"Vzz_1e21_V_per_m2": -20.8, "asymmetry": 0.97, "isotope": "17O", "quadrupole_coupling_size_MHz": 12.9, "highest_NQR_line_MHz": 3.42}, "O3": {"Vzz_1e21_V_per_m2": 20.9, "asymmetry": 0.88, "isotope": "17O", "quadrupole_coupling_size_MHz": 12.9, "highest_NQR_line_MHz": 3.49}, "O4": {"Vzz_1e21_V_per_m2": -22.1, "asymmetry": 0.77, "isotope": "17O", "quadrupole_coupling_size_MHz": 13.7, "highest_NQR_line_MHz": 3.76}, "N1": {"Vzz_1e21_V_per_m2": -8.47, "asymmetry": 0.37, "Vzz_axis": "at 84° to the line to its nearest atom, an H", "isotope": "14N", "quadrupole_coupling_size_MHz": 4.18, "highest_NQR_line_MHz": 3.53}, "N2": {"Vzz_1e21_V_per_m2": 0.79, "asymmetry": 0.45, "Vzz_axis": "towards a neighbouring O", "isotope": "14N", "quadrupole_coupling_size_MHz": 0.39, "highest_NQR_line_MHz": 0.336}, "N3": {"Vzz_1e21_V_per_m2": 11.0, "asymmetry": 0.29, "Vzz_axis": "at 32° to its shortest bond (to N)", "isotope": "14N", "quadrupole_coupling_size_MHz": 5.45, "highest_NQR_line_MHz": 4.49}, "N4": {"Vzz_1e21_V_per_m2": -7.84, "asymmetry": 0.4, "Vzz_axis": "at 89° to the line to its nearest atom, an H", "isotope": "14N", "quadrupole_coupling_size_MHz": 3.87, "highest_NQR_line_MHz": 3.29}, "N5": {"Vzz_1e21_V_per_m2": -0.49, "asymmetry": 0.9, "Vzz_axis": "at 84° to its shortest bond (to O)", "isotope": "14N", "quadrupole_coupling_size_MHz": 0.24, "highest_NQR_line_MHz": 0.234}, "N6": {"Vzz_1e21_V_per_m2": -11.5, "asymmetry": 0.44, "Vzz_axis": "at 88° to the line to its nearest atom, an H", "isotope": "14N", "quadrupole_coupling_size_MHz": 5.7, "highest_NQR_line_MHz": 4.9}, "N7": {"Vzz_1e21_V_per_m2": -12.2, "asymmetry": 0.81, "Vzz_axis": "along c", "isotope": "14N", "quadrupole_coupling_size_MHz": 6.02, "highest_NQR_line_MHz": 5.73}}}, "ground_state": {"method": "r²SCAN+rVV10", "program": "dft", "energy_above_hull_meV_per_atom": 482, "magnetic_order": "none"}, "notes_on_the_results": {"notes": ["By Löwdin's projections, N3's p orbital along the axis of Vzz holds 0.90 electrons, and the two across it 1.41 each on average; N6's p orbital along the axis of Vzz holds 1.67 electrons, and the two across it 1.17 each on average; N7's p orbital along the axis of Vzz holds 1.79 electrons, and the two across it 1.17 each on average. These counts move charge from anions to cations, so they compare only between sites with like neighbours, and to about 0.03 electron. In our tests such counts followed large changes of a gradient, but not always those of about 10%.", "Where the asymmetry is near 1, Vzz's sign and axis say little.", "The remaining notes are on the crystal's structure and ground state.", "Its volume ends 8% smaller than in the measured structure from which it began. The calculation leaves out thermal and zero-point expansion."]}, "run_times": {"this_property": ["r²SCAN+rVV10 single point with electric field gradients (38 atoms, 120 k-points): 16 s on 16 vCPUs (AMD EPYC).", "r²SCAN+rVV10 single point (38 atoms, 120 k-points): 32 s on 16 vCPUs (AMD EPYC).", "Together these used 13 vCPU-minutes."]}}